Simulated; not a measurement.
{"formula": "Na3AsS3", "space_group": "P2_13", "property": "point defect", "of": {"defect": "Na on As's site"}, "method": {"name": "DD-RSH-CAM supercell at one k-point, with the atoms held where r²SCAN left them after a search in PBEsol, and corrected for its size", "program": "VASP 6.6.1, with our DFT code for the band gap and the permittivities, and pydefect 0.10.1 for the correction"}, "notes": ["This Na has no valence electron left to give once the defect's charge is −2, so at 0 and +2 the further holes are on the host's atoms. Only the nearest neighbours are listed, so longer bonds may be left out.", "The remaining notes are on the crystal's structure and ground state.", "The gap in r²SCAN is typically 20 to 30% too narrow, by our tests."], "caution": "The crystal's structure or ground state is in some doubt; see the notes after the results.", "values": {"host_band_gap_eV": 4.34, "stable_charges": [2, 0, -2], "transition_levels": [{"charges": "+2/0", "above_valence_band_eV": 1.73, "below_conduction_band_eV": 2.61}, {"charges": "0/-2", "above_valence_band_eV": 2.34, "below_conduction_band_eV": 2.0}]}, "structure": {"cell": {"a": 8.533}, "sites": [["Na", "4a", 0.0814, 0.0814, 0.0814], ["Na", "4a", 0.3115, 0.3115, 0.3115], ["Na", "4a", 0.8183, 0.8183, 0.8183], ["As", "4a", 0.5278, 0.5278, 0.5278], ["S", "12b", 0.0016, 0.2245, 0.3948]], "relaxed_in": "r²SCAN", "starting_structure": "a measured one from the Crystallography Open Database"}, "ground_state": {"method": "r²SCAN", "program": "our DFT code", "energy_above_hull_meV_per_atom": 0, "magnetic_order": "none"}, "notes_on_the_results": {"notes": ["Charges from +2 to −2 were calculated, in a supercell of 56 atoms whose images lie 12.1 Å apart. There, at one mean-value k-point, away from Γ, VASP relaxed 22 defect structures with PBEsol, and then, with r²SCAN, the best at each charge that the defect held. A relaxation stops, often at its first step in the second functional, once it is predicted to gain under 4 meV more in the first or 8 meV in the second, and that gain is counted. One that runs out of steps may have up to 50 meV left. The size correction (after Kumagai and Oba) uses a static permittivity of 9.9.", "VASP then ran DD-RSH-CAM on six of the defect's structures and on the perfect cell, with the atoms held. Those are the states that were stable in r²SCAN or might become so, and the hybrid hasn't tested any other charge. The valence-band top is the perfect cell's highest level, moved by r²SCAN's step from its k-point to the true top, and the gap of 4.3 eV is DD-RSH-CAM's by our DFT code. DD-RSH-CAM's share of exact exchange falls from 100% at short range to 24% at long range, which is the inverse of the crystal's electronic permittivity, and is half way between at 0.4 Å.", "As the Fermi level rises through the gap, the defect's charge goes from +2 to 0, then −2. (+2/0) lies 1.73 eV above the valence-band top and 2.61 eV below the conduction-band bottom. It takes more than one electron at once (negative U), and there the charge +1 lies 0.33 eV higher. (0/−2) lies 2.34 eV above the valence-band top and 2.00 eV below the conduction-band bottom. It takes more than one electron at once (negative U), and there the charge −1 lies 0.31 eV higher.", "Counting from the valence-band top, the study from r²SCAN's energies, in HSE06's gap of 3.4 eV, has (+2/0) at 1.04 eV; (0/−1) unsettled at 1.33 eV; (−1/−2) at 2.04 eV. That puts (+2/0) 2.39 eV and (−1/−2) 1.39 eV below HSE06's conduction-band bottom. That study's energy at a charge of −1 isn't plain r²SCAN's, whose self-interaction tends to spread a carrier. The trapped hole's energy is taken from its orbital, as calculated in the same structure without that carrier.", "At a charge of −2, it has 3 S at 2.68 Å and 1 Na at 3.16 Å, where As had 3 S at 2.26 Å and 1 Na at 3.20 Å. At a charge of 0, it has 5 S at 2.66 to 3.12 Å and 1 Na at 3.09 Å, where As had 3 S at 2.26 Å, and lies 1.0 Å off the site, and one S atom has moved 0.9 Å off its site, and two S have formed a bond of 2.15 Å. At a charge of +2, it has 5 S at 2.61 to 2.96 Å and 1 Na at 3.02 Å, where As had 3 S at 2.26 Å (of which 1 S is now 3.23 Å away), and lies 1.6 Å off the site, and one S atom has moved 1.7 Å towards the defect's site, and two S have formed a bond of 2.08 Å.", "With self-interaction taken out, the study in r²SCAN traps a hole 2.04 eV from the valence-band top, at a charge of −1. Methods can differ by half an eV or more on such a carrier, even on one structure.", "The remaining notes are on the crystal's structure and ground state.", "Learned potentials relaxed some other structures of this formula and put them higher, and DFT didn't calculate them, so one may still be lower."], "on_the_method": {"known_error": "This sort of defect wasn't checked systematically, but donors' levels deeper than 0.1 eV were 0.4 eV from measured ones on average, and anion vacancies' 0.2 eV."}}, "run_times": {"this_property": ["Our DFT code, r²SCAN DFPT permittivity and Born charges with their ground state (28 atoms, 32 k-points, further k-points of its own for the field's response): 18 s on 16 vCPUs (AMD EPYC).", "Our DFT code, RPA@r²SCAN dielectric matrix at one q-point with its ground state (28 atoms, 1 k-point, 2,592 empty bands, 100 eV screening cutoff): 1.8 min on 16 vCPUs (Intel Xeon).", "Our DFT code, DD-RSH-CAM single point (28 atoms, 3×3×3 k-mesh): 2.2 min on 16 vCPUs (Intel Xeon).", "Our DFT code, DD-RSH-CAM's screened stand-in single point with band energies (28 atoms, 3×3×3 k-mesh, bands at 2 k-points): 5.5 min on 16 vCPUs (Intel Xeon).", "Our DFT code, r²SCAN single point (28 atoms, 3×3×3 k-mesh): 9 s on 4 vCPUs (Intel Xeon 6975P-C).", "Our DFT code, HSE06 single point with band energies (28 atoms, 3×3×3 k-mesh, bands at 2 k-points): 3.1 min on 16 vCPUs (Intel Xeon).", "Our DFT code, r²SCAN single point with band energies (28 atoms, 32 k-points, bands at 4 k-points): 14 s on 4 vCPUs (AMD EPYC).", "Our DFT code, r²SCAN DFPT Γ-point phonons, permittivity and Born charges with their ground state (28 atoms, 32 k-points, further k-points of its own for the field's response): 88 s on 16 vCPUs (AMD EPYC).", "pydefect, finite-size charge corrections, 32 runs: 2 to 4 s each on 4 vCPUs, summing to 97 s.", "Its runs, timed or not, include those on the perfect crystal, and the semilocal search for the defect's structures."]}}